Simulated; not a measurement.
{"formula": "K3Cr3TiO8", "space_group": "R-3m", "property": "effective masses", "method": {"name": "r²SCAN+U without spin–orbit coupling or phonons, as the bare bands' conductivity masses, averaged over each edge's carriers at 300 K", "program": "The DFT code and BoltzTraP2 26.3.1"}, "notes": ["A carrier's mass is the harmonic mean over directions.", "The distance to the next band is the least at one k-point, among the states within 0.1 eV of the edge.", "The masses are averaged over magnetic domains.", "The moments are held in their order, which a real crystal may have lost at 300 K. Another order, even of nearly the same energy, can halve or double a heavy mass.", "Values are capped at 50 mₑ. A heavier mass is only rough, and the interpolation's noise can make it far too light.", "These masses can depend strongly on the U, and with the same U two codes differed by a quarter in one of our tests. Real carriers in such a crystal may hop as small polarons, which are left out.", "The remaining notes are on the crystal's structure and ground state.", "In our tests on oxides, the gap in r²SCAN with a U missed measured ones by 0.5 eV on average, and was about as often too wide as too narrow.", "r²SCAN+U can choose the wrong magnetic order, or give one to a crystal that really has none."], "caution": "Some of these results are doubtful; see the notes after them.", "structure": {"cell": {"a": 5.993, "c": 18.368}, "sites": [["K", "9d", 0.5, 0, 0.5], ["Cr", "9e", 0.5, 0, 0], ["Ti", "3a", 0, 0, 0], ["O", "6c", 0, 0, 0.2777], ["O", "18h", 0.1631, 0.8369, 0.0558]], "relaxed_in": "r²SCAN+U (U = 1 eV on Cr and 1.4 eV on Ti)", "starting_structure": "a calculated one from the Alexandria database"}, "values": {"electron_mass_mₑ": 3.2, "electron_masses_by_direction_mₑ": {"in the ab plane": 2.8, "along c": 4.3}, "electron_density_of_states_mass_mₑ": 2.7, "effective_density_of_conduction_states_at_300_K_per_cm3": 1.1e+20, "distance_to_the_next_conduction_band_of_its_spin_eV": 0.05, "hole_mass_mₑ": 6.8, "hole_masses_by_direction_mₑ": {"in the ab plane": 4.6, "along c": "over 50"}, "hole_density_of_states_mass_mₑ": 11, "effective_density_of_valence_states_at_300_K_per_cm3": 8.9e+20, "distance_to_the_next_valence_band_of_its_spin_eV": 0.05}, "ground_state": {"method": "r²SCAN+U", "program": "dft", "energy_above_hull_meV_per_atom": 20, "magnetic_order": "antiferromagnetic"}, "notes_on_the_results": {"notes": ["Holes: 4.60 mₑ in the ab plane and 110 along c, with a harmonic mean of 6.76. Their density-of-states mass, with all bands and valleys, is 10.8 mₑ. At the edge's own wavevector, the next band of its spin lies 0.06 eV lower. Among the states within 0.1 eV of the edge, that vertical distance falls to about 0.05 eV.", "The magnetic cell is twice as large as the crystal's primitive cell. That folds the bands, so the next band can be the same one, brought from another wavevector.", "The remaining notes are on the crystal's structure and ground state.", "In its magnetic order, a distortion shifts atoms by up to 0.01 Å, which is averaged out in the structure that is given."], "on_the_method": {"known_error": "We have no test on magnets or on bands as narrow as its electrons' and holes', whose masses depend strongly on the functional and the U, and whose real carriers often hop as small polarons."}}, "run_times": {"this_property": ["r²SCAN+U single point with band energies, 5 runs (30 atoms, 100 k-points, spin-polarised): from 49 s (bands at 1 k-point) to 8.3 min (bands at 320 k-points) on 16 vCPUs (Intel Xeon), summing to 21 min.", "BoltzTraP2, band interpolation and Boltzmann transport (30 atoms, 26 bands, 299 irreducible k-points): 8 s on 4 vCPUs (AMD EPYC).", "Together these used 5.7 vCPU-hours."]}}